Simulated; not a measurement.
{"formula": "C7H4N3OTl", "space_group": "P2_1/c", "property": "relaxed structure and formation energy", "method": {"name": "r²SCAN+rVV10", "program": "our DFT code", "known_error": "On molecular and organic crystals with hydrogen in our tests, none with a Hubbard U, it put 14 formation energies 0.1 eV per atom below their measured enthalpies, and made volumes 5% too small, on average. Its competing phases and elements may have used any of our builds. Put on one zero, their energies agreed within 0.13 meV per atom in nine of ten, but about one magnetic run in fifty ended in another state."}, "notes": ["The values with spin–orbit coupling rest on a further run, with no atom moved. All the others leave it out. In our tests on six compounds, our DFT code and VASP differed by 0.01 eV per atom on average in the coupling's effect on the formation energy.", "The hull is built from a list of measured and predicted phases of these elements, in the same method. Most of those were relaxed by a learned potential and then loosely by DFT, which in a few left the potential's cell as it was.", "Without spin–orbit coupling, which lowers free atoms of Tl, Pb, Bi and Po, the cohesive energy is too high.", "The formation energy leaves out zero-point energy, which matters with so much hydrogen.", "An organic compound can lie far above the hull and still keep, since its bonds change only over high barriers.", "The groups are judged by their atoms' distances, and leave out bonds to metals.", "A label such as C1 counts that element's sites, in the structure's order.", "The formation energy is relative to hcp Tl, graphite, O₂ molecules, N₂ molecules and H₂ molecules.", "Our list of phases has no other structure of this formula, so none was compared.", "The gap in r²SCAN+rVV10 is typically 20 to 30% too narrow, by our tests."], "structure": {"cell": {"a": 3.73, "b": 12.538, "c": 16.837, "beta": 102.28}, "sites": [["Tl", "4e", 0.2179, 0.0143, 0.1054], ["C", "4e", 0.0533, 0.2471, 0.7991], ["C", "4e", 0.0717, 0.5967, 0.1297], ["C", "4e", 0.0812, 0.1988, 0.3731], ["C", "4e", 0.1203, 0.7038, 0.2723], ["C", "4e", 0.2401, 0.5541, 0.204], ["C", "4e", 0.263, 0.2454, 0.4503], ["C", "4e", 0.2534, 0.192, 0.5245], ["O", "4e", 0.4045, 0.6262, 0.4763], ["N", "4e", 0.2654, 0.6055, 0.2746], ["N", "4e", 0.248, 0.1501, 0.5855], ["N", "4e", 0.4381, 0.1631, 0.9526], ["H", "4e", 0.0593, 0.55, 0.0751], ["H", "4e", 0.1691, 0.1682, 0.7972], ["H", "4e", 0.1451, 0.7561, 0.8303], ["H", "4e", 0.3595, 0.0252, 0.7062]], "relaxed_in": "r²SCAN+rVV10", "before_relaxation": {"source": "a measured one from the Crystallography Open Database", "space_group": "P2_1/c", "cell": {"a": 3.899, "b": 12.38, "c": 16.968, "beta": 99.72}, "sites": [["Tl", "4e", 0.22, 0.0328, 0.1003], ["C", "4e", 0.0352, 0.2395, 0.7972], ["C", "4e", 0.0583, 0.5977, 0.1343], ["C", "4e", 0.0815, 0.2019, 0.3685], ["C", "4e", 0.146, 0.7116, 0.272], ["C", "4e", 0.2398, 0.5556, 0.2038], ["C", "4e", 0.2755, 0.2483, 0.4415], ["C", "4e", 0.2997, 0.1869, 0.5157], ["O", "4e", 0.3953, 0.625, 0.4873], ["N", "4e", 0.2809, 0.6123, 0.2739], ["N", "4e", 0.3161, 0.1419, 0.5731], ["N", "4e", 0.4325, 0.1597, 0.9435], ["H", "4e", 0.0281, 0.5552, 0.087], ["H", "4e", 0.1236, 0.1682, 0.7957], ["H", "4e", 0.1743, 0.7485, 0.8205], ["H", "4e", 0.3385, 0.0145, 0.7033]]}}, "values": {"formation_energy_eV_per_atom": 0.072, "energy_above_hull_meV_per_atom": 366, "cohesive_energy_eV_per_atom": 5.11, "band_gap_eV": 1.99, "gap_is_direct": false, "least_direct_gap_eV": 2.13, "density_g_per_cm3": 3.03, "volume_Å3_per_atom": 12.02, "magnetic_order": "none", "formation_energy_with_spin_orbit_eV_per_atom": 0.083, "band_gap_with_spin_orbit_eV": 1.94, "least_direct_gap_with_spin_orbit_eV": 2.1, "covalent_groups_of_non_metals_per_formula_unit": {"C7H4N3O": 1}, "dimensions_of_bonding": 3, "is_polar": false, "nearest_neighbours_Å": {"C–H": 1.08, "C–N": 1.16, "O–N": 1.3, "C–C": 1.38, "Tl–O": 2.58}, "neighbours": {"Tl": "3 O (1 at 2.58, 1 at 2.81 and 1 at 2.99 Å) and 2 N at 2.73 and 2.84 Å [1 more N at 3.19 Å]", "C1 and C2": "1 H at 1.08 Å and 2 C at 1.38 to 1.40 Å (C–C–C 119°)", "C3": "3 C (2 at 1.40 and 1 at 1.46 Å)", "C4 and C5": "1 H at 1.09 Å, 1 N at 1.34 Å and 1 C at 1.38 Å (N–C–C 123°)", "C6": "1 N at 1.32 Å and 2 C at 1.42 and 1.46 Å", "C7": "1 N at 1.16 Å and 1 C at 1.42 Å (N–C–C 179°)", "O": "1 N at 1.30 Å and 3 Tl (1 at 2.58, 1 at 2.81 and 1 at 2.99 Å)", "N1": "2 C at 1.34 Å (118° apart) and 1 Tl at 2.73 Å", "N2": "1 C at 1.16 Å", "N3": "1 O at 1.30 Å, 1 C at 1.32 Å (O–N–C 117°) and 1 Tl at 2.84 Å", "H1, H2, H3 and H4": "1 C at 1.08 to 1.09 Å"}, "shortest_distances_of_other_pairs_Å": {"Tl–Tl": 3.59}, "lowest_mixture_of_other_formulas": [{"formula": "C3H6N6", "space_group": "P2_1/c", "share_of_atoms": 0.391, "formation_energy_eV_per_atom": -0.23}, {"formula": "C", "share_of_atoms": 0.333}, {"formula": "NH4CH2O2N", "space_group": "Ibam", "share_of_atoms": 0.172, "formation_energy_eV_per_atom": -0.731, "structure_is_from": "the Materials Project"}, {"formula": "Tl2CO3", "space_group": "C2/m", "share_of_atoms": 0.062, "formation_energy_eV_per_atom": -1.243, "structure_is_from": "the Materials Project"}, {"formula": "Tl", "share_of_atoms": 0.042}], "energy_above_that_mixture_meV_per_atom": 366}, "measured": ["Measured at 173 K: a = 3.899 Å, b = 12.380 Å, c = 16.968 Å and β = 99.72° (Marcano et al., Crystal Growth & Design, 2012; COD 4506173). The relaxed volume is 4.7% smaller. In the measured cell, the relaxed fractional coordinates put the farthest atom 0.38 Å from its measured place. One C atom's nearest N in the measured crystal lies at 1.11 Å, and in the relaxed one those two lie 1.16 Å apart. Either the calculation or the measurement may be at fault, since published coordinates are often much less sure than the cell."], "notes_on_the_results": {"notes": ["DFT reaches this structure both by itself and after a learned potential has taken the relaxation's first steps. No distortion of lower symmetry was looked for, except any that an order of spins or orbitals brings, so the crystal may be unstable against one.", "Through its 3 O, Tl shares edges with 2 Tl, and corners with 2 Tl (Tl–O–Tl 87°). That count leaves out C and N.", "No moments survive from a start with parallel spins.", "The band gap is indirect, from a point near k = (0.25, 0, 0.07) to the zone-boundary point k = (0.5, 0.5, −0.5). The least direct gap lies at a point near k = (0.39, 0.4, −0.05). Here k is in the reciprocal axes of the conventional cell."]}, "run_times": {"relaxation_and_ground_state": ["The learned potential PET-MAD, first guess at the structure, which DFT may not use (64 atoms): 51 s on 4 vCPUs (AMD EPYC).", "Our DFT code, r²SCAN+rVV10 single point, 3 runs (64 atoms): from 8 s (8 k-points) to 20 s (12 k-points, spin-polarised) on 16 vCPUs (AMD EPYC), summing to 47 s.", "Our DFT code, r²SCAN+rVV10 relaxation, 5 runs (64 atoms): from 11 s (12 k-points, 2 steps) to 39 s (12 k-points, 14 steps) on 16 vCPUs (AMD EPYC), summing to 2.2 min.", "Our DFT code, r²SCAN+rVV10 single point with band energies, 3 runs (64 atoms, 12 k-points): from 19 s (bands at 25 k-points) to 24 s (bands at 41 k-points) on 16 vCPUs (AMD EPYC), summing to 64 s.", "Our DFT code, r²SCAN+rVV10+SOC single point with band energies (64 atoms, 8 k-points, bands at 14 k-points): 32 s on 16 vCPUs (AMD EPYC).", "Together these used 76 vCPU-minutes."]}}